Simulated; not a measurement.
{"formula": "Mg2Co2Al", "space_group": "Immm", "property": "magnetic moments under pressure", "method": {"name": "r²SCAN, from cells of slightly less and more volume with the shape and atoms relaxed, at 0 K", "program": "dft", "known_error": "In our tests of r²SCAN on three strongly magnetic metals, the net moment's fall with pressure was within 12% of the measured one in two of them, but three times too small in YFe₂, and in 29 crystals whose d ln m/d ln V was 1 or more, another meta-GGA found no magnetic order in half, and typically differed by a factor of two in the rest."}, "notes": ["The remaining notes are on the crystal's structure and ground state.", "r²SCAN puts the magnetic metals Cr, Fe and Co too low in energy beside many of their compounds, so one that has been made can seem unstable, most of all where that element is among its competing phases.", "r²SCAN can give a metal moments that are too large, or that the real one lacks, and can choose the wrong order."], "caution": "The crystal's structure or ground state is in some doubt; see the notes after the results.", "values": {"log_moment_slope_with_log_volume": 1.15, "hydrostatic_bulk_modulus_GPa": 80.1}, "structure": {"cell": {"a": 4.064, "b": 4.926, "c": 7.709}, "sites": [["Mg", "4i", 0, 0, 0.3055], ["Co", "4g", 0, 0.2601, 0], ["Al", "2b", 0, 0.5, 0.5]], "relaxed_in": "r²SCAN", "starting_structure": "a guess, made by putting other elements into a known structure and scaling its cell"}, "ground_state": {"method": "r²SCAN", "program": "dft", "energy_above_hull_meV_per_atom": 235, "magnetic_order": "antiferromagnetic"}, "notes_on_the_results": {"notes": ["With 2% less and more volume (steps of 0.02 in ln V), and the shape and atoms relaxed, in the same magnetic order, the pressure changes by +1.67 and −1.54 GPa, which is a bulk modulus of 80.1 GPa. Each 1% of volume changes a by 0.35%, b by 0.14% and c by 0.52%.", "The integral of the spin density's size, which is 0.69 μB per atom, changes by −2.38% when squeezed and by +2.23% when stretched, so d ln m/d ln V is 1.15.", "The remaining notes are on the crystal's structure and ground state.", "The crystal's relaxation moved far from the starting structure.", "Against the structure on which the magnetic orders were first compared, the lowest one's relaxation strains the crystal by up to 3.5% and shifts atoms by up to 0.05 Å."]}, "run_times": {"this_property": ["r²SCAN relaxation in a fixed cell, 8 runs (10 atoms, 600 k-points, spin-polarised): from 11 s (2 steps) to 68 s (3 steps) on 16 vCPUs, summing to 3.7 min."]}}